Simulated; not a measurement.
{"formula": "Na6OSe2", "space_group": "P-3m1", "property": "spin–orbit splittings at the band edges", "method": {"name": "r²SCAN with spin–orbit coupling", "program": "dft", "known_error": "In our tests on 11 semiconductors with no atom heavier than tellurium, r²SCAN's split-off energies were typically 5% under the measured ones (in Carrier and Wei, arXiv:cond-mat/0403409), while its gaps are usually too narrow, and its spin splittings have had only one test against measurement (Sakano et al., arXiv:1205.3005)."}, "notes": ["The bands, and so the gap, were made self-consistent with spin–orbit coupling, with no atom moved.", "The crystal has an inversion, which with time reversal keeps every level twofold, so no band's spins are split.", "The remaining notes are on the crystal's structure and ground state.", "The gap in r²SCAN is typically 20 to 30% too narrow, by our tests."], "caution": "Some of these results are doubtful; see the notes after them.", "values": {"r²SCAN_gap_without_the_coupling_eV": 2.1, "r²SCAN_gap_with_the_coupling_eV": 2.03, "valence_top_at": "Γ", "conduction_bottom_at": "Γ", "valence_spin_splitting_meV": 0, "valence_spin_splitting_coefficient_α_eV_Å": 0, "conduction_spin_splitting_meV": 0, "conduction_spin_splitting_coefficient_α_eV_Å": 0}, "structure": {"cell": {"a": 6.581, "c": 4.787}, "sites": [["Na", "6i", 0.1727, 0.8273, 0.2268], ["O", "1a", 0, 0, 0], ["Se", "2d", "1/3", "2/3", 0.7261]], "relaxed_in": "r²SCAN", "starting_structure": "a calculated one from the Alexandria database"}, "ground_state": {"method": "r²SCAN", "program": "dft", "energy_above_hull_meV_per_atom": 47, "magnetic_order": "none"}, "notes_on_the_results": {"notes": ["Without the coupling, the valence edge at Γ has three levels within 379 meV. With it, the second pair of levels there lies 97 meV lower than the first, and the third 478 meV lower. The closest fit to one threefold level has a split-off energy of 205 meV. That doesn't count as a value, since levels so far apart may be unrelated, and fit by chance.", "Without the coupling, the conduction edge isn't a threefold level that lies clear of the other bands, so it gets no split-off energy."]}, "run_times": {"this_property": ["r²SCAN+SOC single point with band energies (9 atoms, 60 k-points, with a search for the band edges): 31 s on 16 vCPUs (AMD EPYC)."]}}